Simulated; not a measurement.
{"formula": "Nb8Al", "space_group": "Fmmm", "property": "Bader charges", "method": {"name": "r²SCAN, with Bader's analysis of the density", "program": "our DFT code", "known_error": "In our tests on over 100 crystals, our DFT code's and VASP's mean charges of an element differed by 0.01 e in the median, and by about 0.3 e at most, in perchlorates, where our DFT code's match a calculation with all the electrons."}, "notes": ["Sites are numbered by element in the order of the structure's list, and are given only where an element's atoms differ by 0.05 e or more.", "A Bader charge is not an oxidation state: in a salt it's usually smaller, and in an alloy it also counts how the atoms share the space.", "Our own script averages the atoms' charges, and gives any maximum of the density on a bond between two like atoms of a non-metal or metalloid to those atoms.", "Electrons between the atoms, as in an electride, count as an atom's unless the density has a maximum there."], "structure": {"cell": {"a": 4.615, "b": 9.841, "c": 14.116}, "sites": [["Nb", "8h", 0, 0.3277, 0], ["Nb", "8i", 0, 0, 0.339], ["Nb", "16m", 0, 0.1649, 0.1664], ["Al", "4a", 0, 0, 0]], "relaxed_in": "r²SCAN", "starting_structure": "a calculated one from the Alexandria database"}, "values": {"mean_charges_e": {"Nb": 0.01, "Al": -0.11}, "charges_of_unlike_sites_e": {"Nb1": -0.03, "Nb2": -0.06, "Nb3": 0.07}, "mean_basin_volumes_Å3": {"Nb": 18.1, "Al": 15.4}}, "ground_state": {"method": "r²SCAN", "program": "our DFT code", "energy_above_hull_meV_per_atom": 54, "magnetic_order": "none"}, "run_times": {"this_property": ["Our DFT code, r²SCAN single point with Bader charges (9 atoms, 648 k-points): 42 s on 4 vCPUs (AMD EPYC)."]}}